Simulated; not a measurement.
{"material": "amorphous AlN on InAs", "family": "amorphous insulators on silicon, germanium and other cubic channels", "design": {"channel": "InAs", "host": "Al", "guest": "Al", "share": 0.4, "nitrogen": 1}, "what": "one periodic stack of amorphous AlN and InAs(001), with two interfaces", "formula": "Al109In48As40N117", "method": "A stack is periodic, with two abrupt interfaces on InAs(001), and has no native oxide, interlayer, hydrogen or fixed charge. Both of the channel's faces end in In. The insulator has just enough extra anions to take the electrons of the faces' cut bonds. The insulator was melted and quenched between the faces by the learned potential PET-MAD, with every mass set to 25 u, under restraints that keep the channel whole, its back bonds free of anions, the anions apart and the film unpolarised. Then r²SCAN relaxed it for up to about eight steps at one k-point, with the channel's inner planes held, and lined up the two sides by the potentials at their atoms. The insulator's edges are medians over 6 cells of the glass alone, which PET-MAD quenched and r²SCAN relaxed. They are from PBE0 with 1/ε∞ of exact exchange, in one snapshot of PET-MAD's zero-point and 300 K vibrations. The channel's edges are HSE06's at r²SCAN's lattice, with the valence edge raised as spin–orbit coupling raises r²SCAN's. The code is our DFT code, but for the channel's lattice and spin–orbit shift and the glass's ε∞, which are VASP's.", "check_against_measurements": {"summary": "This method failed its check, against internal photoemission from one group on 12 channels and photoemission from seven groups on silicon. Between channels, a change in the insulator's conduction edge over the channel's valence edge was 0.68 eV off (root mean square), where 0.5 was allowed and predicting no change gives 0.70. A change of insulator was 0.69 eV off for electrons, against 0.64, and 0.87 for holes, against 0.92. Without silica, both were about twice as far off as predicting no change. Against internal photoemission, the conduction edges of insulators other than silica lay 0.5 eV too low on silicon, on average, and 0.5 eV too high on germanium. Barriers for holes were 0.7 eV too high on average, and Al₂O₃'s and HfO₂'s on silicon 0.9 to 2.3 eV too high. Nine of the alloy channels weren't compared, SiGe among them. The channel's gap, which the barrier for electrons subtracts, is unchecked, as are the density, the permittivity and the bonds.", "properties": {}}, "caveats": ["The potential feels no long-range field, and it sets where the ions near the interface end up, and so the interface's dipole. Melting eight pairs again in r²SCAN moved their mean barriers by up to 0.7 eV, and the standard errors leave that out.", "A stack has a gap if r²SCAN gives it over 0.3 eV at its one k-point. The others are averaged in, and the mean is unsound if they are the majority.", "By our own rule, a cell is partly crystallised if its cations' strongest Bragg peak is over half a perfect crystal's. Glassy ones have 0.15 to 0.4 of it, and some lie between.", "The hybrid's gaps of these glasses can miss those of real films by about 2 eV either way. Silica's is 9.9 eV against a measured 8.9 (Afanas'ev and Stesmans, 2000)."], "this_stack": {"electron_barrier_ev": 2.598, "hole_barrier_ev": 0.805, "r2scan_gap_at_one_k_point_ev": 0.516}, "mean_of_all_stacks": {"electron_barrier_ev": 2.413, "hole_barrier_ev": 0.99, "percent_with_a_gap": 70.0}, "partly_crystallised": false, "strongest_bragg_peak_of_the_cations": 0.191, "mean_atom_of_the_channel_faces": {"bonds_to_insulator_anions": 1.938, "bonds_to_insulator_cations": 0.812, "bonds_along_the_face": 0.0, "share_with_under_four_bonds": 0.125}, "largest_force_left_ev_angstrom": 0.234, "quench_ps": 13.8, "structure_from_learned_potential": {"lattice_angstrom": [[12.219, 0.0, 0.0], [0.0, 12.219, 0.0], [0.0, 0.0, 35.088]], "sites_fractional": [["In", 0.9896, 0.0525, 0.4309], ["In", 0.2717, 0.2794, 0.4443], ["In", 0.9996, 0.5091, 0.433], ["In", 0.2296, 0.782, 0.4317], ["In", 0.5009, 0.0059, 0.416], ["In", 0.7798, 0.3249, 0.4397], ["In", 0.4872, 0.526, 0.4414], ["In", 0.7415, 0.7157, 0.4452], ["As", 0.1333, 0.3801, 0.3941], ["As", 0.3754, 0.1545, 0.3885], ["As", 0.1122, 0.9069, 0.3885], ["As", 0.368, 0.6496, 0.395], ["As", 0.6227, 0.4057, 0.3954], ["As", 0.857, 0.1596, 0.3891], ["As", 0.6471, 0.8683, 0.3933], ["As", 0.8788, 0.6408, 0.393], ["In", 0.0068, 0.2571, 0.3475], ["In", 0.259, 0.0119, 0.3467], ["In", 0.0068, 0.761, 0.3469], ["In", 0.2547, 0.5069, 0.3495], ["In", 0.5146, 0.2653, 0.3478], ["In", 0.7558, 0.0056, 0.3477], ["In", 0.507, 0.7577, 0.3486], ["In", 0.7548, 0.5076, 0.3479], ["As", 0.125, 0.125, 0.3047], ["As", 0.375, 0.375, 0.3047], ["As", 0.125, 0.625, 0.3047], ["As", 0.375, 0.875, 0.3047], ["As", 0.625, 0.125, 0.3047], ["As", 0.875, 0.375, 0.3047], ["As", 0.625, 0.625, 0.3047], ["As", 0.875, 0.875, 0.3047], ["In", 0.0, 0.0, 0.2612], ["In", 0.25, 0.25, 0.2612], ["In", 0.0, 0.5, 0.2612], ["In", 0.25, 0.75, 0.2612], ["In", 0.5, 0.0, 0.2612], ["In", 0.75, 0.25, 0.2612], ["In", 0.5, 0.5, 0.2612], ["In", 0.75, 0.75, 0.2612], ["As", 0.125, 0.375, 0.2176], ["As", 0.375, 0.125, 0.2176], ["As", 0.125, 0.875, 0.2176], ["As", 0.375, 0.625, 0.2176], ["As", 0.625, 0.375, 0.2176], ["As", 0.875, 0.125, 0.2176], ["As", 0.625, 0.875, 0.2176], ["As", 0.875, 0.625, 0.2176], ["In", 0.0, 0.25, 0.1741], ["In", 0.25, 0.0, 0.1741], ["In", 0.0, 0.75, 0.1741], ["In", 0.25, 0.5, 0.1741], ["In", 0.5, 0.25, 0.1741], ["In", 0.75, 0.0, 0.1741], ["In", 0.5, 0.75, 0.1741], ["In", 0.75, 0.5, 0.1741], ["As", 0.125, 0.125, 0.1306], ["As", 0.375, 0.375, 0.1306], ["As", 0.125, 0.625, 0.1306], ["As", 0.375, 0.875, 0.1306], ["As", 0.625, 0.125, 0.1306], ["As", 0.875, 0.375, 0.1306], ["As", 0.625, 0.625, 0.1306], ["As", 0.875, 0.875, 0.1306], ["In", 0.9995, 0.9991, 0.0858], ["In", 0.2549, 0.2432, 0.0884], ["In", 0.9904, 0.5109, 0.0888], ["In", 0.2495, 0.7539, 0.0858], ["In", 0.5025, 0.0025, 0.0863], ["In", 0.7565, 0.2388, 0.0863], ["In", 0.4951, 0.5096, 0.0863], ["In", 0.7504, 0.7492, 0.0857], ["As", 0.1314, 0.3871, 0.0528], ["As", 0.3614, 0.1074, 0.0412], ["As", 0.1205, 0.8726, 0.0388], ["As", 0.3732, 0.6374, 0.0383], ["As", 0.6208, 0.3672, 0.0458], ["As", 0.8844, 0.1215, 0.037], ["As", 0.6405, 0.8901, 0.0409], ["As", 0.8686, 0.6212, 0.0407], ["In", 0.0197, 0.271, 0.0055], ["In", 0.1934, 0.0276, 0.9916], ["In", 0.0074, 0.7342, 0.9939], ["In", 0.2323, 0.5019, 0.001], ["In", 0.452, 0.2795, 0.012], ["In", 0.7949, 0.9678, 0.9895], ["In", 0.4951, 0.7857, 0.0001], ["In", 0.7688, 0.4516, 0.0007], ["Al", 0.4973, 0.4823, 0.7555], ["N", 0.7406, 0.4834, 0.5548], ["N", 0.9636, 0.7251, 0.6196], ["N", 0.3337, 0.9594, 0.8739], ["Al", 0.7643, 0.9478, 0.8869], ["N", 0.0708, 0.3928, 0.8341], ["Al", 0.6275, 0.7332, 0.5175], ["N", 0.7286, 0.281, 0.9195], ["Al", 0.2429, 0.0391, 0.5759], ["N", 0.1791, 0.6136, 0.4958], ["N", 0.4005, 0.5526, 0.8374], ["Al", 0.4482, 0.0408, 0.6313], ["N", 0.3814, 0.5998, 0.9299], ["N", 0.3497, 0.7291, 0.555], ["N", 0.0906, 0.1508, 0.8446], ["Al", 0.088, 0.5255, 0.7087], ["Al", 0.4236, 0.6009, 0.5554], ["N", 0.588, 0.1668, 0.8747], ["Al", 0.6972, 0.7301, 0.769], ["Al", 0.2174, 0.2062, 0.862], ["N", 0.1294, 0.7724, 0.5521], ["N", 0.93, 0.0499, 0.8041], ["Al", 0.6221, 0.239, 0.5147], ["N", 0.9088, 0.3806, 0.9751], ["Al", 0.4692, 0.6952, 0.8132], ["Al", 0.9766, 0.7785, 0.6699], ["N", 0.3615, 0.3177, 0.6699], ["N", 0.7148, 0.6752, 0.822], ["Al", 0.9681, 0.1168, 0.7457], ["N", 0.1923, 0.5348, 0.8904], ["N", 0.1339, 0.8261, 0.7575], ["Al", 0.0745, 0.8629, 0.5136], ["N", 0.6554, 0.4206, 0.8549], ["N", 0.5493, 0.7683, 0.7744], ["Al", 0.3314, 0.64, 0.6652], ["N", 0.1555, 0.9514, 0.6054], ["Al", 0.346, 0.2833, 0.8017], ["N", 0.9242, 0.7948, 0.8081], ["Al", 0.2717, 0.2315, 0.6304], ["Al", 0.9356, 0.3538, 0.7332], ["N", 0.5687, 0.6166, 0.5522], ["Al", 0.9646, 0.8596, 0.8556], ["Al", 0.4988, 0.1045, 0.7552], ["Al", 0.8025, 0.9245, 0.7124], ["Al", 0.4465, 0.2171, 0.6957], ["N", 0.9681, 0.4139, 0.9043], ["Al", 0.3993, 0.0046, 0.9192], ["N", 0.5667, 0.3786, 0.5215], ["N", 0.1057, 0.8899, 0.8426], ["N", 0.3565, 0.9868, 0.5407], ["N", 0.7711, 0.0637, 0.6806], ["N", 0.4711, 0.3578, 0.7927], ["N", 0.2904, 0.759, 0.6352], ["N", 0.9331, 0.964, 0.7337], ["N", 0.8197, 0.0558, 0.5313], ["Al", 0.8076, 0.9678, 0.6417], ["N", 0.6935, 0.1966, 0.8059], ["Al", 0.3444, 0.5209, 0.8838], ["Al", 0.8606, 0.9234, 0.5057], ["Al", 0.9962, 0.5819, 0.6023], ["Al", 0.9587, 0.5092, 0.9461], ["Al", 0.1066, 0.1635, 0.9297], ["N", 0.9416, 0.6005, 0.547], ["N", 0.1475, 0.5792, 0.5868], ["Al", 0.0131, 0.3273, 0.494], ["Al", 0.3524, 0.8078, 0.8625], ["N", 0.7222, 0.5899, 0.6416], ["Al", 0.4427, 0.73, 0.7361], ["Al", 0.427, 0.8594, 0.5629], ["N", 0.1329, 0.0034, 0.9281], ["Al", 0.1866, 0.9096, 0.8886], ["N", 0.4374, 0.9683, 0.4669], ["Al", 0.0635, 0.2563, 0.5729], ["Al", 0.4494, 0.2273, 0.8872], ["N", 0.619, 0.6184, 0.4764], ["N", 0.3386, 0.4819, 0.5462], ["N", 0.9097, 0.4323, 0.4764], ["N", 0.2487, 0.0135, 0.7951], ["Al", 0.6305, 0.2565, 0.6292], ["Al", 0.9249, 0.3953, 0.8536], ["N", 0.9504, 0.2566, 0.7749], ["N", 0.9452, 0.9808, 0.6182], ["Al", 0.8113, 0.4496, 0.6537], ["N", 0.1757, 0.3363, 0.6011], ["Al", 0.2283, 0.7126, 0.5905], ["Al", 0.8551, 0.1875, 0.5087], ["N", 0.1176, 0.3861, 0.6839], ["Al", 0.6315, 0.5161, 0.517], ["Al", 0.5888, 0.9146, 0.7684], ["N", 0.5624, 0.8578, 0.5351], ["N", 0.6555, 0.447, 0.7744], ["N", 0.5964, 0.7253, 0.9545], ["N", 0.0039, 0.4881, 0.7512], ["N", 0.3654, 0.4249, 0.469], ["Al", 0.6159, 0.0738, 0.8315], ["Al", 0.707, 0.2674, 0.8556], ["N", 0.9575, 0.1568, 0.9248], ["N", 0.3575, 0.194, 0.845], ["N", 0.7707, 0.3007, 0.6435], ["N", 0.953, 0.2221, 0.7031], ["Al", 0.6503, 0.7912, 0.8543], ["N", 0.4793, 0.7061, 0.6808], ["Al", 0.6123, 0.296, 0.7753], ["N", 0.3682, 0.1188, 0.7284], ["Al", 0.6337, 0.3771, 0.5707], ["N", 0.3614, 0.9561, 0.6625], ["N", 0.2236, 0.5953, 0.7004], ["N", 0.9964, 0.9593, 0.4836], ["Al", 0.8537, 0.2996, 0.595], ["Al", 0.0762, 0.0906, 0.5004], ["N", 0.1329, 0.1337, 0.5502], ["N", 0.1609, 0.3505, 0.4991], ["N", 0.881, 0.5197, 0.825], ["N", 0.9103, 0.9791, 0.8824], ["N", 0.7337, 0.2274, 0.4833], ["N", 0.841, 0.6111, 0.9461], ["N", 0.5421, 0.1473, 0.655], ["Al", 0.43, 0.823, 0.6486], ["Al", 0.0299, 0.5119, 0.8021], ["N", 0.3944, 0.1539, 0.9307], ["N", 0.4996, 0.0307, 0.8009], ["N", 0.8322, 0.4448, 0.7064], ["N", 0.9731, 0.2181, 0.6161], ["Al", 0.4689, 0.4273, 0.6527], ["Al", 0.5142, 0.9799, 0.51], ["Al", 0.6839, 0.5969, 0.5882], ["Al", 0.8722, 0.9202, 0.7819], ["N", 0.7387, 0.7426, 0.5829], ["Al", 0.0522, 0.3542, 0.6366], ["N", 0.7275, 0.9807, 0.5962], ["N", 0.1083, 0.8537, 0.6813], ["Al", 0.3653, 0.0409, 0.8285], ["N", 0.5587, 0.3826, 0.6146], ["Al", 0.4573, 0.4699, 0.9446], ["N", 0.1051, 0.5987, 0.9644], ["N", 0.7063, 0.241, 0.5736], ["N", 0.4639, 0.8803, 0.9405], ["Al", 0.6231, 0.8665, 0.9342], ["Al", 0.0807, 0.2709, 0.8036], ["Al", 0.6912, 0.6156, 0.9463], ["N", 0.9189, 0.8628, 0.9577], ["N", 0.0014, 0.6598, 0.7027], ["Al", 0.1179, 0.6641, 0.8684], ["Al", 0.6355, 0.3989, 0.9077], ["N", 0.6786, 0.9427, 0.8444], ["N", 0.2172, 0.8581, 0.4859], ["N", 0.6975, 0.0069, 0.9354], ["N", 0.6124, 0.4884, 0.9486], ["N", 0.9382, 0.8642, 0.5486], ["Al", 0.114, 0.4063, 0.8863], ["Al", 0.2604, 0.4358, 0.6758], ["N", 0.7317, 0.6355, 0.7283], ["N", 0.9641, 0.7168, 0.8794], ["Al", 0.2463, 0.4791, 0.4992], ["Al", 0.101, 0.0227, 0.8162], ["Al", 0.2234, 0.8957, 0.6495], ["Al", 0.6972, 0.4815, 0.7265], ["N", 0.2138, 0.1133, 0.4775], ["Al", 0.7253, 0.5138, 0.8174], ["N", 0.127, 0.6324, 0.8146], ["Al", 0.0758, 0.7755, 0.801], ["Al", 0.8558, 0.7328, 0.5464], ["N", 0.5651, 0.1059, 0.5342], ["N", 0.3695, 0.2398, 0.5254], ["Al", 0.4175, 0.3746, 0.5179], ["N", 0.9375, 0.4521, 0.622], ["Al", 0.1029, 0.2069, 0.6952], ["N", 0.8622, 0.2514, 0.8536], ["Al", 0.8783, 0.4658, 0.532], ["N", 0.1624, 0.1527, 0.6525], ["Al", 0.0315, 0.8547, 0.5935], ["N", 0.1665, 0.1958, 0.977], ["Al", 0.8693, 0.9826, 0.5739], ["Al", 0.4233, 0.1338, 0.5538], ["Al", 0.6141, 0.6229, 0.6829], ["Al", 0.2517, 0.4676, 0.5917], ["N", 0.5549, 0.4837, 0.7007], ["Al", 0.8547, 0.1938, 0.6666], ["N", 0.5744, 0.2188, 0.7305], ["Al", 0.1462, 0.733, 0.7142], ["N", 0.5004, 0.753, 0.8671], ["Al", 0.2735, 0.8668, 0.7768], ["Al", 0.6296, 0.0982, 0.6961], ["N", 0.7351, 0.8016, 0.9006], ["Al", 0.0609, 0.0777, 0.6241], ["N", 0.2239, 0.7589, 0.8957], ["Al", 0.2243, 0.637, 0.9296], ["N", 0.1914, 0.2807, 0.9058], ["Al", 0.4751, 0.7228, 0.9199], ["N", 0.4582, 0.3879, 0.8939], ["Al", 0.9769, 0.9883, 0.9298], ["Al", 0.8486, 0.1859, 0.8046], ["N", 0.3423, 0.512, 0.6364], ["Al", 0.0885, 0.6237, 0.5386], ["Al", 0.2279, 0.2208, 0.5175], ["Al", 0.6372, 0.8655, 0.5838], ["Al", 0.0791, 0.9402, 0.7245], ["Al", 0.5015, 0.4341, 0.8405], ["N", 0.5028, 0.8921, 0.6086], ["N", 0.9367, 0.3171, 0.5443], ["N", 0.3591, 0.3806, 0.9732], ["Al", 0.2888, 0.2591, 0.9483], ["Al", 0.8832, 0.2963, 0.9284], ["Al", 0.6631, 0.1467, 0.9196], ["Al", 0.3019, 0.9903, 0.4877], ["Al", 0.8066, 0.7236, 0.6317], ["N", 0.2163, 0.2592, 0.7805], ["N", 0.7385, 0.881, 0.759], ["N", 0.405, 0.6005, 0.7641], ["N", 0.9802, 0.1866, 0.4789], ["N", 0.5528, 0.9902, 0.7234], ["N", 0.1157, 0.0907, 0.7321], ["N", 0.3537, 0.1272, 0.601], ["N", 0.8221, 0.8344, 0.6686], ["Al", 0.6947, 0.0929, 0.5622], ["Al", 0.2475, 0.7399, 0.5161], ["Al", 0.2415, 0.1232, 0.7573], ["Al", 0.8674, 0.7457, 0.9211], ["N", 0.7766, 0.7874, 0.5006], ["N", 0.3273, 0.7651, 0.8133], ["Al", 0.3987, 0.9703, 0.712], ["Al", 0.9498, 0.128, 0.8684], ["Al", 0.2896, 0.6174, 0.8026], ["Al", 0.8677, 0.6721, 0.8354], ["Al", 0.8858, 0.5836, 0.7249], ["N", 0.3497, 0.8456, 0.7335]]}, "structure_after_r2scan": {"lattice_angstrom": [[12.219, 0.0, 0.0], [0.0, 12.219, 0.0], [0.0, 0.0, 35.088]], "sites_fractional": [["In", 0.026, 0.022, 0.4338], ["In", 0.2535, 0.2869, 0.4383], ["In", 0.0101, 0.5015, 0.4499], ["In", 0.274, 0.7883, 0.431], ["In", 0.4845, 0.9905, 0.4197], ["In", 0.7775, 0.3007, 0.4409], ["In", 0.4749, 0.498, 0.442], ["In", 0.7288, 0.6724, 0.4474], ["As", 0.1175, 0.3891, 0.393], ["As", 0.3697, 0.1481, 0.3914], ["As", 0.13, 0.8862, 0.3873], ["As", 0.3775, 0.634, 0.3938], ["As", 0.6222, 0.3899, 0.3964], ["As", 0.877, 0.139, 0.3943], ["As", 0.6432, 0.8649, 0.3966], ["As", 0.8844, 0.6202, 0.3988], ["In", 0.001, 0.2519, 0.3486], ["In", 0.2566, 0.0101, 0.3464], ["In", 1.0, 0.7517, 0.3495], ["In", 0.251, 0.5048, 0.3494], ["In", 0.5105, 0.2596, 0.3489], ["In", 0.7561, 0.0056, 0.3507], ["In", 0.5088, 0.7565, 0.3493], ["In", 0.7533, 0.5028, 0.3504], ["As", 0.125, 0.125, 0.3047], ["As", 0.375, 0.375, 0.3047], ["As", 0.125, 0.625, 0.3047], ["As", 0.375, 0.875, 0.3047], ["As", 0.625, 0.125, 0.3047], ["As", 0.875, 0.375, 0.3047], ["As", 0.625, 0.625, 0.3047], ["As", 0.875, 0.875, 0.3047], ["In", 0.0, 0.0, 0.2612], ["In", 0.25, 0.25, 0.2612], ["In", 0.0, 0.5, 0.2612], ["In", 0.25, 0.75, 0.2612], ["In", 0.5, 0.0, 0.2612], ["In", 0.75, 0.25, 0.2612], ["In", 0.5, 0.5, 0.2612], ["In", 0.75, 0.75, 0.2612], ["As", 0.125, 0.375, 0.2176], ["As", 0.375, 0.125, 0.2176], ["As", 0.125, 0.875, 0.2176], ["As", 0.375, 0.625, 0.2176], ["As", 0.625, 0.375, 0.2176], ["As", 0.875, 0.125, 0.2176], ["As", 0.625, 0.875, 0.2176], ["As", 0.875, 0.625, 0.2176], ["In", 0.0, 0.25, 0.1741], ["In", 0.25, 0.0, 0.1741], ["In", 0.0, 0.75, 0.1741], ["In", 0.25, 0.5, 0.1741], ["In", 0.5, 0.25, 0.1741], ["In", 0.75, 0.0, 0.1741], ["In", 0.5, 0.75, 0.1741], ["In", 0.75, 0.5, 0.1741], ["As", 0.125, 0.125, 0.1306], ["As", 0.375, 0.375, 0.1306], ["As", 0.125, 0.625, 0.1306], ["As", 0.375, 0.875, 0.1306], ["As", 0.625, 0.125, 0.1306], ["As", 0.875, 0.375, 0.1306], ["As", 0.625, 0.625, 0.1306], ["As", 0.875, 0.875, 0.1306], ["In", 0.9995, 0.9954, 0.0847], ["In", 0.2606, 0.2371, 0.088], ["In", 0.9996, 0.502, 0.0893], ["In", 0.2517, 0.7479, 0.0858], ["In", 0.5042, 0.9998, 0.0856], ["In", 0.7534, 0.2388, 0.0844], ["In", 0.4987, 0.5033, 0.0851], ["In", 0.7494, 0.7484, 0.0863], ["As", 0.1297, 0.3712, 0.0519], ["As", 0.3605, 0.0977, 0.0404], ["As", 0.1173, 0.8578, 0.0389], ["As", 0.362, 0.6189, 0.0387], ["As", 0.6213, 0.3674, 0.0416], ["As", 0.8728, 0.1052, 0.0366], ["As", 0.6288, 0.8728, 0.0402], ["As", 0.8765, 0.6191, 0.0447], ["In", 0.0166, 0.2474, 0.0066], ["In", 0.1866, 0.0031, 0.9894], ["In", 0.006, 0.7155, 0.9927], ["In", 0.2276, 0.4784, 0.9977], ["In", 0.4525, 0.2662, 0.0088], ["In", 0.7793, 0.9421, 0.9882], ["In", 0.4765, 0.7663, 0.9997], ["In", 0.7889, 0.4569, 0.0045], ["Al", 0.4688, 0.4449, 0.7549], ["N", 0.7142, 0.4427, 0.5557], ["N", 0.9354, 0.6904, 0.6202], ["N", 0.3124, 0.9225, 0.8733], ["Al", 0.7447, 0.912, 0.8882], ["N", 0.0448, 0.3552, 0.8334], ["Al", 0.6015, 0.6923, 0.518], ["N", 0.7141, 0.2475, 0.9259], ["Al", 0.2157, 0.0045, 0.5761], ["N", 0.135, 0.5624, 0.4964], ["N", 0.3798, 0.5203, 0.8361], ["Al", 0.4215, 0.0031, 0.6299], ["N", 0.3564, 0.566, 0.9278], ["N", 0.3204, 0.6843, 0.5529], ["N", 0.0644, 0.1137, 0.8447], ["Al", 0.0613, 0.4847, 0.7086], ["Al", 0.3963, 0.5568, 0.5565], ["N", 0.5704, 0.1359, 0.875], ["Al", 0.6729, 0.6912, 0.769], ["Al", 0.1942, 0.1705, 0.8593], ["N", 0.1023, 0.7303, 0.5508], ["N", 0.9075, 0.0103, 0.8017], ["Al", 0.5962, 0.1987, 0.512], ["N", 0.9064, 0.3566, 0.9769], ["Al", 0.4454, 0.6576, 0.8138], ["Al", 0.9477, 0.7414, 0.6707], ["N", 0.3369, 0.279, 0.6698], ["N", 0.6909, 0.6382, 0.8229], ["Al", 0.9428, 0.0762, 0.7457], ["N", 0.1661, 0.5011, 0.8892], ["N", 0.1096, 0.786, 0.7567], ["Al", 0.0481, 0.8194, 0.5122], ["N", 0.6323, 0.3801, 0.8549], ["N", 0.5246, 0.7271, 0.7742], ["Al", 0.3059, 0.6018, 0.6646], ["N", 0.1281, 0.9126, 0.604], ["Al", 0.3242, 0.242, 0.8005], ["N", 0.8998, 0.7572, 0.8087], ["Al", 0.2463, 0.1928, 0.631], ["Al", 0.9084, 0.3128, 0.7331], ["N", 0.5409, 0.5753, 0.5524], ["Al", 0.941, 0.8233, 0.8557], ["Al", 0.4763, 0.0641, 0.7547], ["Al", 0.7754, 0.8873, 0.7119], ["Al", 0.4207, 0.1784, 0.6957], ["N", 0.9455, 0.378, 0.9041], ["Al", 0.3776, 0.9712, 0.9181], ["N", 0.5415, 0.3374, 0.5213], ["N", 0.0813, 0.853, 0.8422], ["N", 0.3288, 0.947, 0.5392], ["N", 0.7457, 0.0259, 0.6797], ["N", 0.4463, 0.32, 0.792], ["N", 0.2655, 0.7212, 0.6339], ["N", 0.908, 0.9231, 0.7322], ["N", 0.7839, 0.006, 0.528], ["Al", 0.7793, 0.9294, 0.6408], ["N", 0.6691, 0.1566, 0.8041], ["Al", 0.3171, 0.483, 0.881], ["Al", 0.8347, 0.8758, 0.5048], ["Al", 0.9713, 0.5465, 0.606], ["Al", 0.9475, 0.4788, 0.9444], ["Al", 0.0889, 0.1323, 0.9288], ["N", 0.912, 0.5652, 0.5504], ["N", 0.1214, 0.5412, 0.5884], ["Al", 0.9844, 0.2889, 0.4985], ["Al", 0.3293, 0.7712, 0.862], ["N", 0.6954, 0.5504, 0.6418], ["Al", 0.4163, 0.6911, 0.7356], ["Al", 0.3974, 0.8157, 0.5622], ["N", 0.1159, 0.9721, 0.9276], ["Al", 0.1651, 0.8761, 0.8873], ["N", 0.3943, 0.9157, 0.463], ["Al", 0.0435, 0.2218, 0.5756], ["Al", 0.4266, 0.1929, 0.8853], ["N", 0.6008, 0.5796, 0.4777], ["N", 0.3104, 0.4372, 0.5471], ["N", 0.8905, 0.401, 0.4794], ["N", 0.223, 0.9743, 0.7951], ["Al", 0.6045, 0.2155, 0.6297], ["Al", 0.9002, 0.3563, 0.8534], ["N", 0.9247, 0.217, 0.7746], ["N", 0.9159, 0.9437, 0.6165], ["Al", 0.7863, 0.4094, 0.6541], ["N", 0.1517, 0.2991, 0.6038], ["Al", 0.2015, 0.6742, 0.5898], ["Al", 0.8137, 0.1238, 0.4988], ["N", 0.0963, 0.3426, 0.6859], ["Al", 0.6069, 0.4753, 0.518], ["Al", 0.5618, 0.8732, 0.7666], ["N", 0.5314, 0.8165, 0.5335], ["N", 0.6295, 0.4093, 0.7749], ["N", 0.5741, 0.6943, 0.956], ["N", 0.9755, 0.4488, 0.7507], ["N", 0.3468, 0.4058, 0.4705], ["Al", 0.5929, 0.0352, 0.8314], ["Al", 0.6802, 0.2301, 0.8514], ["N", 0.9392, 0.1237, 0.9261], ["N", 0.3358, 0.153, 0.8437], ["N", 0.7468, 0.2608, 0.6412], ["N", 0.9282, 0.1823, 0.7026], ["Al", 0.6279, 0.7549, 0.8551], ["N", 0.4533, 0.6679, 0.6801], ["Al", 0.5866, 0.2577, 0.7739], ["N", 0.3438, 0.0812, 0.7291], ["Al", 0.6106, 0.3329, 0.5703], ["N", 0.3349, 0.9192, 0.6615], ["N", 0.1953, 0.5551, 0.6986], ["N", 0.9697, 0.9182, 0.4835], ["Al", 0.8284, 0.2519, 0.5929], ["Al", 0.0358, 0.0481, 0.507], ["N", 0.1104, 0.1017, 0.5506], ["N", 0.1375, 0.31, 0.4931], ["N", 0.8561, 0.4822, 0.8256], ["N", 0.8902, 0.9448, 0.8829], ["N", 0.7001, 0.188, 0.4766], ["N", 0.8192, 0.574, 0.9489], ["N", 0.5158, 0.1074, 0.6543], ["Al", 0.4033, 0.7854, 0.6482], ["Al", 0.004, 0.4744, 0.8015], ["N", 0.3741, 0.1199, 0.9295], ["N", 0.4783, 0.9898, 0.8004], ["N", 0.8036, 0.4026, 0.7069], ["N", 0.9477, 0.1777, 0.6168], ["Al", 0.4447, 0.3871, 0.6524], ["Al", 0.4749, 0.9349, 0.5083], ["Al", 0.6558, 0.5556, 0.5889], ["Al", 0.849, 0.8801, 0.7807], ["N", 0.7083, 0.7032, 0.5834], ["Al", 0.0264, 0.3193, 0.639], ["N", 0.698, 0.9419, 0.595], ["N", 0.0819, 0.8145, 0.6805], ["Al", 0.3416, 0.0012, 0.8274], ["N", 0.5333, 0.3401, 0.6138], ["Al", 0.4363, 0.4355, 0.938], ["N", 0.0893, 0.572, 0.9634], ["N", 0.6834, 0.1971, 0.5702], ["N", 0.4429, 0.8499, 0.9412], ["Al", 0.6014, 0.8338, 0.9343], ["Al", 0.0538, 0.2325, 0.8031], ["Al", 0.6673, 0.5846, 0.945], ["N", 0.9036, 0.8313, 0.9579], ["N", 0.9738, 0.6208, 0.7026], ["Al", 0.0941, 0.6296, 0.8672], ["Al", 0.6365, 0.3658, 0.9081], ["N", 0.6551, 0.9072, 0.8473], ["N", 0.1892, 0.8089, 0.4844], ["N", 0.6788, 0.9739, 0.9355], ["N", 0.5846, 0.4631, 0.941], ["N", 0.9109, 0.8244, 0.5488], ["Al", 0.0911, 0.3705, 0.8846], ["Al", 0.2361, 0.398, 0.6765], ["N", 0.707, 0.5961, 0.7282], ["N", 0.9401, 0.6799, 0.8802], ["Al", 0.2203, 0.4385, 0.5018], ["Al", 0.0734, 0.9856, 0.8158], ["Al", 0.1967, 0.8577, 0.6487], ["Al", 0.6707, 0.4433, 0.7269], ["N", 0.165, 0.0561, 0.4769], ["Al", 0.7006, 0.4767, 0.8174], ["N", 0.1021, 0.5955, 0.8138], ["Al", 0.051, 0.738, 0.8003], ["Al", 0.8281, 0.6942, 0.5488], ["N", 0.5348, 0.064, 0.53], ["N", 0.341, 0.196, 0.5181], ["Al", 0.3926, 0.3335, 0.5173], ["N", 0.9178, 0.4209, 0.6273], ["Al", 0.0785, 0.1662, 0.6949], ["N", 0.8346, 0.2124, 0.8534], ["Al", 0.8557, 0.4304, 0.5354], ["N", 0.1383, 0.1087, 0.6523], ["Al", 0.0018, 0.8179, 0.594], ["N", 0.1526, 0.1683, 0.9758], ["Al", 0.8382, 0.9418, 0.5724], ["Al", 0.394, 0.0967, 0.5506], ["Al", 0.5875, 0.5833, 0.6829], ["Al", 0.2253, 0.429, 0.5936], ["N", 0.5292, 0.4443, 0.7006], ["Al", 0.8329, 0.1548, 0.6651], ["N", 0.5498, 0.1793, 0.7294], ["Al", 0.1175, 0.6918, 0.7131], ["N", 0.4781, 0.7182, 0.8678], ["Al", 0.2485, 0.8285, 0.7761], ["Al", 0.6042, 0.0591, 0.6952], ["N", 0.7146, 0.7642, 0.9023], ["Al", 0.0332, 0.0382, 0.6243], ["N", 0.2003, 0.7257, 0.8943], ["Al", 0.2039, 0.6055, 0.9272], ["N", 0.1708, 0.2459, 0.9038], ["Al", 0.4535, 0.6866, 0.9201], ["N", 0.4163, 0.3529, 0.8898], ["Al", 0.9604, 0.956, 0.9298], ["Al", 0.8255, 0.1443, 0.8044], ["N", 0.3193, 0.4732, 0.6361], ["Al", 0.0566, 0.5838, 0.5419], ["Al", 0.1981, 0.1765, 0.51], ["Al", 0.6078, 0.8259, 0.5831], ["Al", 0.0546, 0.9005, 0.724], ["Al", 0.4759, 0.3971, 0.84], ["N", 0.4734, 0.8528, 0.6071], ["N", 0.9278, 0.2984, 0.5498], ["N", 0.3445, 0.3519, 0.971], ["Al", 0.2729, 0.2293, 0.9461], ["Al", 0.8674, 0.2645, 0.9324], ["Al", 0.6464, 0.116, 0.9201], ["Al", 0.2619, 0.945, 0.4894], ["Al", 0.7776, 0.6851, 0.6323], ["N", 0.1915, 0.2191, 0.7822], ["N", 0.713, 0.8425, 0.759], ["N", 0.3752, 0.5619, 0.7622], ["N", 0.9506, 0.1498, 0.4835], ["N", 0.528, 0.9507, 0.7222], ["N", 0.0909, 0.051, 0.732], ["N", 0.3292, 0.0916, 0.5989], ["N", 0.7933, 0.7971, 0.6682], ["Al", 0.6627, 0.0494, 0.5596], ["Al", 0.2147, 0.6921, 0.5145], ["Al", 0.216, 0.0834, 0.7575], ["Al", 0.8478, 0.7112, 0.9226], ["N", 0.7503, 0.7443, 0.5023], ["N", 0.3039, 0.7288, 0.8129], ["Al", 0.3733, 0.9331, 0.7111], ["Al", 0.9266, 0.0958, 0.8701], ["Al", 0.2657, 0.5821, 0.801], ["Al", 0.8436, 0.6347, 0.8359], ["Al", 0.8594, 0.542, 0.7245], ["N", 0.3267, 0.8094, 0.7332]]}, "definitions": "The barrier for holes is the channel's valence edge less the insulator's, and that for electrons is the insulator's conduction edge less the channel's. By our own rule, the glass's valence edge passes over one filled level for every 20 anions, which in oxides usually puts it 0.2 to 0.7 eV under the highest, and with nitrogen can put it further. Its conduction edge passes over up to as many empty levels that are spread over fewer than ten atoms.", "run_times": ["r²SCAN and HSE06 on the channel's crystal in our DFT code (8 atoms): 52 s on 16 vCPUs (AMD EPYC).", "melt, quench and vibrations of the glass with PET-MAD, 6 runs (142 atoms): 3,089 to 3,964 s each on 4 vCPUs (AMD EPYC).", "r²SCAN relaxation of the glass in our DFT code, 6 runs (142 atoms): 77 to 174 s each on 16 vCPUs (AMD EPYC, Intel Xeon).", "levels of the glass in our DFT code, once with HSE06 and twice with dielectric-dependent PBE0, 6 runs (142 atoms): 147 to 551 s each on 16 vCPUs (AMD EPYC, Intel Xeon).", "melt and quench of the insulator on the channel with PET-MAD, 10 runs (314 atoms): 1,014 to 2,041 s each on 16 vCPUs (AMD EPYC, Intel Xeon).", "r²SCAN relaxation of the stack in our DFT code, 10 runs (314 atoms): 336 to 679 s each on 16 vCPUs (AMD EPYC, Intel Xeon)."]}